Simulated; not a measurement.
{"formula": "BaSnS2", "space_group": "P2_1/c", "property": "relaxed structure and ground state", "method": {"name": "PBE+D3", "program": "dft", "in_general": "The crystal is relaxed with density functional theory in a plane-wave PAW code, using PBE+D3, with spin. That is PBE, a GGA functional, with the D3(BJ) correction for dispersion forces. DFT starts from a learned potential's guess (PET-MAD or PET-OMat) where that lies near the starting structure, and from the starting structure too where the guess goes far. A few collinear magnetic orders are tried wherever a moment survives, and the relaxation keeps the starting symmetry unless such an order lowers it. All this is at 0 K, for perfectly ordered crystals, without zero-point energy, spin–orbit coupling or a Hubbard U."}, "structure": {"cell": {"a": 6.085, "b": 12.079, "c": 6.226, "beta": 96.84}, "sites": [["Ba", "4e", 0.0634, 0.1195, 0.2635], ["Sn", "4e", 0.4543, 0.6305, 0.6956], ["S", "4e", 0.1238, 0.1245, 0.7704], ["S", "4e", 0.425, 0.6576, 0.1116]], "relaxed_in": "PBE+D3", "starting_structure": "a measured one from the Crystallography Open Database", "before_relaxation": {"space_group": "P2_1/c", "cell": {"a": 6.085, "b": 12.14, "c": 6.236, "beta": 97.06}, "sites": [["Ba", "4e", 0.0567, 0.1204, 0.2589], ["Sn", "4e", 0.4588, 0.6307, 0.6982], ["S", "4e", 0.1249, 0.1239, 0.7668], ["S", "4e", 0.4301, 0.6619, 0.1084]]}}, "values": {"volume_Å3_per_atom": 28.4, "density_g_per_cm3": 4.68, "formation_energy_eV_per_atom": -1.391, "band_gap_eV": 1.71, "least_direct_gap_eV": 1.8, "magnetic_order": "none"}, "measured": ["Measured at an unlisted temperature: a = 6.085 Å, b = 12.140 Å, c = 6.236 Å and β = 97.06° (Iglesias and Steinfink, Acta Crystallographica B 29, 1480, 1973; COD 2106986). The relaxed volume is 0.6% smaller. In the measured cell, the relaxed fractional coordinates put every atom within 0.07 Å of its measured place."], "notes_on_the_results": {"notes": ["Relaxed BaSnS₂: space group P2_1/c, 16 atoms in the primitive cell, 28.40 Å³ per atom, 4.68 g/cm³", "Neighbours: Ba has 6 S at 3.11 to 3.19 Å. Sn has 3 S (1 at 2.55, 1 at 2.61 and 1 at 2.64 Å) [SnS₃ trigonal pyramid]. S1 has 1 Sn at 2.55 Å and 4 Ba at 3.11 to 3.16 Å. S2 has 2 Sn at 2.61 and 2.64 Å (108° apart) and 2 Ba at 3.15 and 3.19 Å. The shortest Ba–Sn distance is 3.90 Å.", "Formation energy: −1.391 eV per atom, from bcc Ba (space group Im-3m), white Sn (space group I4_1/amd; PBE+D3 puts this form 49 meV per atom lower than grey Sn) and orthorhombic S₈ (space group Fddd).", "Magnetism: no moments survive from a start with parallel spins.", "Band gap (PBE+D3): 1.71 eV, indirect, from a point near k = (0.46, 0, −0.36) to a point near k = (0.33, 0, 0.37). At their nearest, the two edges' k-points lie 0.21 Å⁻¹ apart. The least direct gap is 1.80 eV, at a point near k = (0.52, 0, −0.36). Here k is in the reciprocal axes of the conventional cell."]}, "run_times": {"this_calculation": ["PBE+D3 single point, 2 runs (16 atoms): 11 s (18 k-points, spin-polarised) and 15 s (84 k-points) on 4 vCPUs (AMD EPYC).", "PBE+D3 relaxation (16 atoms, 18 k-points, 7 steps): 13 s on 4 vCPUs (AMD EPYC).", "PBE+D3 single point with band energies, 2 runs (16 atoms, 20 k-points): 8 s (bands at 64 k-points) and 16 s (bands at 55 k-points) on 16 vCPUs.", "PBE+D3 single point with band energies, 3 runs (16 atoms, 20 k-points): from 7 s (bands at 5 k-points) to 12 s (bands at 33 k-points) on 4 vCPUs (AMD EPYC), summing to 27 s.", "s-dftd3, D3 dispersion energies at several volumes (16 atoms): 1 s on 4 vCPUs (AMD EPYC).", "Together these used 11 vCPU-minutes."]}}